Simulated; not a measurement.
{"series": "Quadrupole couplings: added H atoms in amorphous In–Ga–Zn oxides with In:Ga = 1:2", "what_changes": "Zn's share of the cations, and the rate of cooling where the members' names differ in it", "about": "These values are gathered from the members' own records, and the series may have further members that aren't given here. A pair of members is compared in the methods that have both. The methods disagree on it if two put it in opposite orders, each by more than any stated margin, and it's otherwise too close to tell if one is within that margin. Signs are counted likewise. A percentage is null where the mean size is within the margin. Agreement between methods doesn't show that they're right.", "quantities": [{"quantity": "the mean over a film of the size of ²H's C_Q at a hydroxyl's H at charge +1, in MHz", "methods_and_checks": ["Plane-wave PAW DFT in VASP 6.6.1, with the potentials In_d, Ga_d_GW, Zn, O and H, at 450 eV, in a periodic amorphous cell of about 72 metal atoms, made self-consistent at the one k-point (¼, ¼, ¼). Each run begins with a rough one in PBEsol, which in a charged cell gives a BRMIX warning, as it starts from neutral atoms. Every run is a single point at a structure that r²SCAN relaxed in our DFT code, in a cell that a learned potential had quenched. A defect's structure is a minimum from a search about one site. It needn't be the lowest there, nor its charge the stable one. The cell has one defect for about 100 O, and a uniform background cancels any charge. Its O are matched to the perfect film's by the least movement, which also names any vacant site, and a distance from the defect is from the nearest of that site and its H. r²SCAN and LAK are meta-GGAs, and HSE06 is a screened hybrid. A quadrupole coupling, as NMR sees it, is C_Q = eQV_zz/h, where V_zz is the largest principal value in size of the electric field gradient at the nucleus, with the atoms at rest and no spin. η is that tensor's asymmetry, from 0 to 1, and near 1 the sign of C_Q means little. Q is 2.85783 for ²H, −25.58 for ¹⁷O, 772 for ¹¹⁵In, 107 for ⁷¹Ga and 122 for ⁶⁷Zn, in mb (Pyykkö, Mol. Phys. 116, 1328, 2018), the last good to 8%. The cores are frozen, so their polarisation is left out. The atoms described are any H, any hydroxyl's O, the nearest metal to any H on metal and, where electrons are trapped, the nearby metal or pair of metals whose spheres gain most s electrons in r²SCAN. Beside an H, those must also match the metals that hold the electrons in our DFT code. If that leaves no O or no metal, the most changed one is added, which is that within 4 Å whose 1s level the defect moves most, up or down. In, Ga and Zn count as bonded to O within 2.65, 2.35 and 2.5 Å, and to H within 2.45, 2.2 and 2.25, and H to O within 1.3. Against PySCF's r²SCAN with all electrons in 11 small molecules, the gradients at In, Ga and Zn were on average 10 to 12% too small with the usual potentials, and 2 to 4% with semicore ones, which free the next s and p shells. With either they were about 4% too small at O, and 3% too large at H. In four cells of amorphous InGaZnO₄, semicore potentials raised In's by 10%, Ga's by 9% and Zn's by 4%. No value here is corrected for that. In five defects' cells with the usual potentials, a cutoff of 600 eV or four k-points moved an element's in r²SCAN by under 1% on average. No larger cell was tried, and no second code has repeated a film. Against seven measured couplings of Zn, Ga and O in crystalline oxides and hydroxides, r²SCAN's median miss was 20%, which misses our bar of 15%, LAK's 20% and HSE06's 18%. r²SCAN's were 20 to 26% too small at three Ga, 43% at the one Zn, and up to 17% too large at three O. With semicore potentials, which we tried afterwards, its median miss was 18%. We found none at In or H, or in a film. Sites with no such form, which can be most of them, give no value. Two sites that lead to one form count once, and a quantity is over those that have it in all its methods. The methods share their atoms, so they can agree on a difference that is only the sample's scatter."], "members": [{"member": "In:Ga:Zn = 1:2:0, cooled at 10 K/ps", "note": "Over 32 values, with a standard error of about 0.007. In 10, the form leaves a lasting rearrangement of the film. In 4, the form lies over another that a wider search found at its site. In 1, the form relaxes to another structure in HSE06.", "r²SCAN": 0.225, "LAK": 0.224, "HSE06": 0.226}, {"member": "In:Ga:Zn = 1:2:1, cooled at 10 K/ps", "note": "Over 32 values, with a standard error of about 0.007. In 2, the form lies over another that a wider search found at its site. In 7, the form leaves a lasting rearrangement of the film.", "r²SCAN": 0.244, "LAK": 0.243, "HSE06": 0.245}], "agreement": {"margin": 0.011, "all methods": {"on_each_member's_sign": {"agree": 2, "disagree": 0}, "on_each_pair's_order": {"agree": 1, "disagree": 0}}, "LAK against r²SCAN": {"on_each_member's_sign": {"agree": 2, "disagree": 0}, "on_each_pair's_order": {"agree": 1, "disagree": 0}, "mean_difference": -0.001, "mean_absolute_difference_as_percent_of_the_mean_size": 0.4, "mean_absolute_difference_in_changes_between_members_as_percent_of_their_mean_size": 0.0}, "HSE06 against r²SCAN": {"on_each_member's_sign": {"agree": 2, "disagree": 0}, "on_each_pair's_order": {"agree": 1, "disagree": 0}, "mean_difference": 0.001, "mean_absolute_difference_as_percent_of_the_mean_size": 0.4, "mean_absolute_difference_in_changes_between_members_as_percent_of_their_mean_size": 0.0}}}, {"quantity": "the mean over a film of the size of ²H's C_Q at a hydroxyl's H at charge −1 (with two electrons trapped on metals), in MHz", "methods_and_checks": ["Plane-wave PAW DFT in VASP 6.6.1, with the potentials In_d, Ga_d_GW, Zn, O and H, at 450 eV, in a periodic amorphous cell of about 72 metal atoms, made self-consistent at the one k-point (¼, ¼, ¼). Each run begins with a rough one in PBEsol, which in a charged cell gives a BRMIX warning, as it starts from neutral atoms. Every run is a single point at a structure that r²SCAN relaxed in our DFT code, in a cell that a learned potential had quenched. A defect's structure is a minimum from a search about one site. It needn't be the lowest there, nor its charge the stable one. The cell has one defect for about 100 O, and a uniform background cancels any charge. Its O are matched to the perfect film's by the least movement, which also names any vacant site, and a distance from the defect is from the nearest of that site and its H. r²SCAN and LAK are meta-GGAs, and HSE06 is a screened hybrid. A quadrupole coupling, as NMR sees it, is C_Q = eQV_zz/h, where V_zz is the largest principal value in size of the electric field gradient at the nucleus, with the atoms at rest and no spin. η is that tensor's asymmetry, from 0 to 1, and near 1 the sign of C_Q means little. Q is 2.85783 for ²H, −25.58 for ¹⁷O, 772 for ¹¹⁵In, 107 for ⁷¹Ga and 122 for ⁶⁷Zn, in mb (Pyykkö, Mol. Phys. 116, 1328, 2018), the last good to 8%. The cores are frozen, so their polarisation is left out. The atoms described are any H, any hydroxyl's O, the nearest metal to any H on metal and, where electrons are trapped, the nearby metal or pair of metals whose spheres gain most s electrons in r²SCAN. Beside an H, those must also match the metals that hold the electrons in our DFT code. If that leaves no O or no metal, the most changed one is added, which is that within 4 Å whose 1s level the defect moves most, up or down. In, Ga and Zn count as bonded to O within 2.65, 2.35 and 2.5 Å, and to H within 2.45, 2.2 and 2.25, and H to O within 1.3. Against PySCF's r²SCAN with all electrons in 11 small molecules, the gradients at In, Ga and Zn were on average 10 to 12% too small with the usual potentials, and 2 to 4% with semicore ones, which free the next s and p shells. With either they were about 4% too small at O, and 3% too large at H. In four cells of amorphous InGaZnO₄, semicore potentials raised In's by 10%, Ga's by 9% and Zn's by 4%. No value here is corrected for that. In five defects' cells with the usual potentials, a cutoff of 600 eV or four k-points moved an element's in r²SCAN by under 1% on average. No larger cell was tried, and no second code has repeated a film. Against seven measured couplings of Zn, Ga and O in crystalline oxides and hydroxides, r²SCAN's median miss was 20%, which misses our bar of 15%, LAK's 20% and HSE06's 18%. r²SCAN's were 20 to 26% too small at three Ga, 43% at the one Zn, and up to 17% too large at three O. With semicore potentials, which we tried afterwards, its median miss was 18%. We found none at In or H, or in a film. Sites with no such form, which can be most of them, give no value. Two sites that lead to one form count once, and a quantity is over those that have it in all its methods. The methods share their atoms, so they can agree on a difference that is only the sample's scatter."], "members": [{"member": "In:Ga:Zn = 1:2:0, cooled at 10 K/ps", "note": "Over 33 values, with a standard error of about 0.008. In 21, the form leaves a lasting rearrangement of the film. In 33, the form is of a sort that in HSE06 is almost never as stable as charge +1, except in Ga-rich films with no In. In 6, the form lies over another that a wider search found at its site. In 4, the form is shallow in r²SCAN, and may ionise in a larger cell. In 1, the form relaxes to another structure in HSE06.", "r²SCAN": 0.234, "LAK": 0.232, "HSE06": 0.235}, {"member": "In:Ga:Zn = 1:2:1, cooled at 10 K/ps", "note": "Over 33 values, with a standard error of about 0.008. In 33, the form is of a sort that in HSE06 is almost never as stable as charge +1, except in Ga-rich films with no In. In 22, the form leaves a lasting rearrangement of the film. In 4, the form lies over another that a wider search found at its site. In 12, the form is shallow in r²SCAN, and may ionise in a larger cell.", "r²SCAN": 0.252, "LAK": 0.251, "HSE06": 0.254}], "agreement": {"margin": 0.012, "all methods": {"on_each_member's_sign": {"agree": 2, "disagree": 0}, "on_each_pair's_order": {"agree": 1, "disagree": 0}}, "LAK against r²SCAN": {"on_each_member's_sign": {"agree": 2, "disagree": 0}, "on_each_pair's_order": {"agree": 1, "disagree": 0}, "mean_difference": -0.0015, "mean_absolute_difference_as_percent_of_the_mean_size": 0.6, "mean_absolute_difference_in_changes_between_members_as_percent_of_their_mean_size": 5.6}, "HSE06 against r²SCAN": {"on_each_member's_sign": {"agree": 2, "disagree": 0}, "on_each_pair's_order": {"agree": 1, "disagree": 0}, "mean_difference": 0.0015, "mean_absolute_difference_as_percent_of_the_mean_size": 0.6, "mean_absolute_difference_in_changes_between_members_as_percent_of_their_mean_size": 5.6}}}, {"quantity": "the mean over a film of the size of ²H's C_Q at an H on metal at charge −1, in MHz", "methods_and_checks": ["Plane-wave PAW DFT in VASP 6.6.1, with the potentials In_d, Ga_d_GW, Zn, O and H, at 450 eV, in a periodic amorphous cell of about 72 metal atoms, made self-consistent at the one k-point (¼, ¼, ¼). Each run begins with a rough one in PBEsol, which in a charged cell gives a BRMIX warning, as it starts from neutral atoms. Every run is a single point at a structure that r²SCAN relaxed in our DFT code, in a cell that a learned potential had quenched. A defect's structure is a minimum from a search about one site. It needn't be the lowest there, nor its charge the stable one. The cell has one defect for about 100 O, and a uniform background cancels any charge. Its O are matched to the perfect film's by the least movement, which also names any vacant site, and a distance from the defect is from the nearest of that site and its H. r²SCAN and LAK are meta-GGAs, and HSE06 is a screened hybrid. A quadrupole coupling, as NMR sees it, is C_Q = eQV_zz/h, where V_zz is the largest principal value in size of the electric field gradient at the nucleus, with the atoms at rest and no spin. η is that tensor's asymmetry, from 0 to 1, and near 1 the sign of C_Q means little. Q is 2.85783 for ²H, −25.58 for ¹⁷O, 772 for ¹¹⁵In, 107 for ⁷¹Ga and 122 for ⁶⁷Zn, in mb (Pyykkö, Mol. Phys. 116, 1328, 2018), the last good to 8%. The cores are frozen, so their polarisation is left out. The atoms described are any H, any hydroxyl's O, the nearest metal to any H on metal and, where electrons are trapped, the nearby metal or pair of metals whose spheres gain most s electrons in r²SCAN. Beside an H, those must also match the metals that hold the electrons in our DFT code. If that leaves no O or no metal, the most changed one is added, which is that within 4 Å whose 1s level the defect moves most, up or down. In, Ga and Zn count as bonded to O within 2.65, 2.35 and 2.5 Å, and to H within 2.45, 2.2 and 2.25, and H to O within 1.3. Against PySCF's r²SCAN with all electrons in 11 small molecules, the gradients at In, Ga and Zn were on average 10 to 12% too small with the usual potentials, and 2 to 4% with semicore ones, which free the next s and p shells. With either they were about 4% too small at O, and 3% too large at H. In four cells of amorphous InGaZnO₄, semicore potentials raised In's by 10%, Ga's by 9% and Zn's by 4%. No value here is corrected for that. In five defects' cells with the usual potentials, a cutoff of 600 eV or four k-points moved an element's in r²SCAN by under 1% on average. No larger cell was tried, and no second code has repeated a film. Against seven measured couplings of Zn, Ga and O in crystalline oxides and hydroxides, r²SCAN's median miss was 20%, which misses our bar of 15%, LAK's 20% and HSE06's 18%. r²SCAN's were 20 to 26% too small at three Ga, 43% at the one Zn, and up to 17% too large at three O. With semicore potentials, which we tried afterwards, its median miss was 18%. We found none at In or H, or in a film. Sites with no such form, which can be most of them, give no value. Two sites that lead to one form count once, and a quantity is over those that have it in all its methods. The methods share their atoms, so they can agree on a difference that is only the sample's scatter."], "members": [{"member": "In:Ga:Zn = 1:2:0, cooled at 10 K/ps", "note": "Over 32 values, with a standard error of about 0.003. In 32, the form is of a sort that usually isn't the lowest at this charge. In 9, the form leaves a lasting rearrangement of the film. In 1, the form lies over another that a wider search found at its site.", "r²SCAN": 0.066, "LAK": 0.069, "HSE06": 0.068}, {"member": "In:Ga:Zn = 1:2:1, cooled at 10 K/ps", "note": "Over 31 values, with a standard error of about 0.003. In 17, the form leaves a lasting rearrangement of the film. In 31, the form is of a sort that usually isn't the lowest at this charge.", "r²SCAN": 0.066, "LAK": 0.068, "HSE06": 0.067}], "agreement": {"margin": 0.005, "all methods": {"on_each_member's_sign": {"agree": 2, "disagree": 0}, "on_each_pair's_order": {"agree": 0, "disagree": 0, "too_close_to_tell": 1}}, "LAK against r²SCAN": {"on_each_member's_sign": {"agree": 2, "disagree": 0}, "on_each_pair's_order": {"agree": 0, "disagree": 0, "too_close_to_tell": 1}, "mean_difference": 0.0025, "mean_absolute_difference_as_percent_of_the_mean_size": 3.8, "mean_absolute_difference_in_changes_between_members_as_percent_of_their_mean_size": null}, "HSE06 against r²SCAN": {"on_each_member's_sign": {"agree": 2, "disagree": 0}, "on_each_pair's_order": {"agree": 0, "disagree": 0, "too_close_to_tell": 1}, "mean_difference": 0.0015, "mean_absolute_difference_as_percent_of_the_mean_size": 2.3, "mean_absolute_difference_in_changes_between_members_as_percent_of_their_mean_size": null}}}, {"quantity": "the mean over a film of the size of ¹¹⁵In's C_Q at a metal with a share of the trapped electrons at charge −1 (with two electrons trapped on metals), in MHz", "methods_and_checks": ["Plane-wave PAW DFT in VASP 6.6.1, with the potentials In_d, Ga_d_GW, Zn, O and H, at 450 eV, in a periodic amorphous cell of about 72 metal atoms, made self-consistent at the one k-point (¼, ¼, ¼). Each run begins with a rough one in PBEsol, which in a charged cell gives a BRMIX warning, as it starts from neutral atoms. Every run is a single point at a structure that r²SCAN relaxed in our DFT code, in a cell that a learned potential had quenched. A defect's structure is a minimum from a search about one site. It needn't be the lowest there, nor its charge the stable one. The cell has one defect for about 100 O, and a uniform background cancels any charge. Its O are matched to the perfect film's by the least movement, which also names any vacant site, and a distance from the defect is from the nearest of that site and its H. r²SCAN and LAK are meta-GGAs, and HSE06 is a screened hybrid. A quadrupole coupling, as NMR sees it, is C_Q = eQV_zz/h, where V_zz is the largest principal value in size of the electric field gradient at the nucleus, with the atoms at rest and no spin. η is that tensor's asymmetry, from 0 to 1, and near 1 the sign of C_Q means little. Q is 2.85783 for ²H, −25.58 for ¹⁷O, 772 for ¹¹⁵In, 107 for ⁷¹Ga and 122 for ⁶⁷Zn, in mb (Pyykkö, Mol. Phys. 116, 1328, 2018), the last good to 8%. The cores are frozen, so their polarisation is left out. The atoms described are any H, any hydroxyl's O, the nearest metal to any H on metal and, where electrons are trapped, the nearby metal or pair of metals whose spheres gain most s electrons in r²SCAN. Beside an H, those must also match the metals that hold the electrons in our DFT code. If that leaves no O or no metal, the most changed one is added, which is that within 4 Å whose 1s level the defect moves most, up or down. In, Ga and Zn count as bonded to O within 2.65, 2.35 and 2.5 Å, and to H within 2.45, 2.2 and 2.25, and H to O within 1.3. Against PySCF's r²SCAN with all electrons in 11 small molecules, the gradients at In, Ga and Zn were on average 10 to 12% too small with the usual potentials, and 2 to 4% with semicore ones, which free the next s and p shells. With either they were about 4% too small at O, and 3% too large at H. In four cells of amorphous InGaZnO₄, semicore potentials raised In's by 10%, Ga's by 9% and Zn's by 4%. No value here is corrected for that. In five defects' cells with the usual potentials, a cutoff of 600 eV or four k-points moved an element's in r²SCAN by under 1% on average. No larger cell was tried, and no second code has repeated a film. Against seven measured couplings of Zn, Ga and O in crystalline oxides and hydroxides, r²SCAN's median miss was 20%, which misses our bar of 15%, LAK's 20% and HSE06's 18%. r²SCAN's were 20 to 26% too small at three Ga, 43% at the one Zn, and up to 17% too large at three O. With semicore potentials, which we tried afterwards, its median miss was 18%. We found none at In or H, or in a film. Sites with no such form, which can be most of them, give no value. Two sites that lead to one form count once, and a quantity is over those that have it in all its methods. The methods share their atoms, so they can agree on a difference that is only the sample's scatter."], "members": [{"member": "In:Ga:Zn = 1:2:0, cooled at 10 K/ps", "note": "Over 40 values, with a standard error of about 14. In 25, the form leaves a lasting rearrangement of the film. In 40, the form is of a sort that in HSE06 is almost never as stable as charge +1, except in Ga-rich films with no In. In 7, the form lies over another that a wider search found at its site. In 6, the form is shallow in r²SCAN, and may ionise in a larger cell. In 1, the form relaxes to another structure in HSE06.", "r²SCAN": 297.0, "LAK": 307.0, "HSE06": 316.0}, {"member": "In:Ga:Zn = 1:2:1, cooled at 10 K/ps", "note": "Over 27 values, with a standard error of about 15. In 27, the form is of a sort that in HSE06 is almost never as stable as charge +1, except in Ga-rich films with no In. In 20, the form leaves a lasting rearrangement of the film. In 4, the form lies over another that a wider search found at its site. In 11, the form is shallow in r²SCAN, and may ionise in a larger cell.", "r²SCAN": 339.0, "LAK": 347.0, "HSE06": 359.0}], "agreement": {"margin": 22.0, "all methods": {"on_each_member's_sign": {"agree": 2, "disagree": 0}, "on_each_pair's_order": {"agree": 1, "disagree": 0}}, "LAK against r²SCAN": {"on_each_member's_sign": {"agree": 2, "disagree": 0}, "on_each_pair's_order": {"agree": 1, "disagree": 0}, "mean_difference": 9.0, "mean_absolute_difference_as_percent_of_the_mean_size": 2.8, "mean_absolute_difference_in_changes_between_members_as_percent_of_their_mean_size": 4.8}, "HSE06 against r²SCAN": {"on_each_member's_sign": {"agree": 2, "disagree": 0}, "on_each_pair's_order": {"agree": 1, "disagree": 0}, "mean_difference": 19.5, "mean_absolute_difference_as_percent_of_the_mean_size": 6.1, "mean_absolute_difference_in_changes_between_members_as_percent_of_their_mean_size": 2.4}}}, {"quantity": "the mean over a film of the size of ¹¹⁵In's C_Q at the most changed metal within 4 Å at charge +1, in MHz", "methods_and_checks": ["Plane-wave PAW DFT in VASP 6.6.1, with the potentials In_d, Ga_d_GW, Zn, O and H, at 450 eV, in a periodic amorphous cell of about 72 metal atoms, made self-consistent at the one k-point (¼, ¼, ¼). Each run begins with a rough one in PBEsol, which in a charged cell gives a BRMIX warning, as it starts from neutral atoms. Every run is a single point at a structure that r²SCAN relaxed in our DFT code, in a cell that a learned potential had quenched. A defect's structure is a minimum from a search about one site. It needn't be the lowest there, nor its charge the stable one. The cell has one defect for about 100 O, and a uniform background cancels any charge. Its O are matched to the perfect film's by the least movement, which also names any vacant site, and a distance from the defect is from the nearest of that site and its H. r²SCAN and LAK are meta-GGAs, and HSE06 is a screened hybrid. A quadrupole coupling, as NMR sees it, is C_Q = eQV_zz/h, where V_zz is the largest principal value in size of the electric field gradient at the nucleus, with the atoms at rest and no spin. η is that tensor's asymmetry, from 0 to 1, and near 1 the sign of C_Q means little. Q is 2.85783 for ²H, −25.58 for ¹⁷O, 772 for ¹¹⁵In, 107 for ⁷¹Ga and 122 for ⁶⁷Zn, in mb (Pyykkö, Mol. Phys. 116, 1328, 2018), the last good to 8%. The cores are frozen, so their polarisation is left out. The atoms described are any H, any hydroxyl's O, the nearest metal to any H on metal and, where electrons are trapped, the nearby metal or pair of metals whose spheres gain most s electrons in r²SCAN. Beside an H, those must also match the metals that hold the electrons in our DFT code. If that leaves no O or no metal, the most changed one is added, which is that within 4 Å whose 1s level the defect moves most, up or down. In, Ga and Zn count as bonded to O within 2.65, 2.35 and 2.5 Å, and to H within 2.45, 2.2 and 2.25, and H to O within 1.3. Against PySCF's r²SCAN with all electrons in 11 small molecules, the gradients at In, Ga and Zn were on average 10 to 12% too small with the usual potentials, and 2 to 4% with semicore ones, which free the next s and p shells. With either they were about 4% too small at O, and 3% too large at H. In four cells of amorphous InGaZnO₄, semicore potentials raised In's by 10%, Ga's by 9% and Zn's by 4%. No value here is corrected for that. In five defects' cells with the usual potentials, a cutoff of 600 eV or four k-points moved an element's in r²SCAN by under 1% on average. No larger cell was tried, and no second code has repeated a film. Against seven measured couplings of Zn, Ga and O in crystalline oxides and hydroxides, r²SCAN's median miss was 20%, which misses our bar of 15%, LAK's 20% and HSE06's 18%. r²SCAN's were 20 to 26% too small at three Ga, 43% at the one Zn, and up to 17% too large at three O. With semicore potentials, which we tried afterwards, its median miss was 18%. We found none at In or H, or in a film. Sites with no such form, which can be most of them, give no value. Two sites that lead to one form count once, and a quantity is over those that have it in all its methods. The methods share their atoms, so they can agree on a difference that is only the sample's scatter."], "members": [{"member": "In:Ga:Zn = 1:2:0, cooled at 10 K/ps", "note": "Over 11 values, with a standard error of about 26. In 2, the form lies over another that a wider search found at its site. In 5, the form leaves a lasting rearrangement of the film. In 1, the form relaxes to another structure in HSE06.", "r²SCAN": 241.0, "LAK": 239.0, "HSE06": 253.0}, {"member": "In:Ga:Zn = 1:2:1, cooled at 10 K/ps", "note": "Over 10 values, with a standard error of about 24. In 3, the form leaves a lasting rearrangement of the film.", "r²SCAN": 240.0, "LAK": 237.0, "HSE06": 253.0}], "agreement": {"margin": 37.0, "all methods": {"on_each_member's_sign": {"agree": 2, "disagree": 0}, "on_each_pair's_order": {"agree": 0, "disagree": 0, "too_close_to_tell": 1}}, "LAK against r²SCAN": {"on_each_member's_sign": {"agree": 2, "disagree": 0}, "on_each_pair's_order": {"agree": 0, "disagree": 0, "too_close_to_tell": 1}, "mean_difference": -2.5, "mean_absolute_difference_as_percent_of_the_mean_size": 1.0, "mean_absolute_difference_in_changes_between_members_as_percent_of_their_mean_size": null}, "HSE06 against r²SCAN": {"on_each_member's_sign": {"agree": 2, "disagree": 0}, "on_each_pair's_order": {"agree": 0, "disagree": 0, "too_close_to_tell": 1}, "mean_difference": 12.5, "mean_absolute_difference_as_percent_of_the_mean_size": 5.2, "mean_absolute_difference_in_changes_between_members_as_percent_of_their_mean_size": null}}}, {"quantity": "the mean over a film of the size of ¹¹⁵In's C_Q at the nearest metal to an H on metal at charge −1, in MHz", "methods_and_checks": ["Plane-wave PAW DFT in VASP 6.6.1, with the potentials In_d, Ga_d_GW, Zn, O and H, at 450 eV, in a periodic amorphous cell of about 72 metal atoms, made self-consistent at the one k-point (¼, ¼, ¼). Each run begins with a rough one in PBEsol, which in a charged cell gives a BRMIX warning, as it starts from neutral atoms. Every run is a single point at a structure that r²SCAN relaxed in our DFT code, in a cell that a learned potential had quenched. A defect's structure is a minimum from a search about one site. It needn't be the lowest there, nor its charge the stable one. The cell has one defect for about 100 O, and a uniform background cancels any charge. Its O are matched to the perfect film's by the least movement, which also names any vacant site, and a distance from the defect is from the nearest of that site and its H. r²SCAN and LAK are meta-GGAs, and HSE06 is a screened hybrid. A quadrupole coupling, as NMR sees it, is C_Q = eQV_zz/h, where V_zz is the largest principal value in size of the electric field gradient at the nucleus, with the atoms at rest and no spin. η is that tensor's asymmetry, from 0 to 1, and near 1 the sign of C_Q means little. Q is 2.85783 for ²H, −25.58 for ¹⁷O, 772 for ¹¹⁵In, 107 for ⁷¹Ga and 122 for ⁶⁷Zn, in mb (Pyykkö, Mol. Phys. 116, 1328, 2018), the last good to 8%. The cores are frozen, so their polarisation is left out. The atoms described are any H, any hydroxyl's O, the nearest metal to any H on metal and, where electrons are trapped, the nearby metal or pair of metals whose spheres gain most s electrons in r²SCAN. Beside an H, those must also match the metals that hold the electrons in our DFT code. If that leaves no O or no metal, the most changed one is added, which is that within 4 Å whose 1s level the defect moves most, up or down. In, Ga and Zn count as bonded to O within 2.65, 2.35 and 2.5 Å, and to H within 2.45, 2.2 and 2.25, and H to O within 1.3. Against PySCF's r²SCAN with all electrons in 11 small molecules, the gradients at In, Ga and Zn were on average 10 to 12% too small with the usual potentials, and 2 to 4% with semicore ones, which free the next s and p shells. With either they were about 4% too small at O, and 3% too large at H. In four cells of amorphous InGaZnO₄, semicore potentials raised In's by 10%, Ga's by 9% and Zn's by 4%. No value here is corrected for that. In five defects' cells with the usual potentials, a cutoff of 600 eV or four k-points moved an element's in r²SCAN by under 1% on average. No larger cell was tried, and no second code has repeated a film. Against seven measured couplings of Zn, Ga and O in crystalline oxides and hydroxides, r²SCAN's median miss was 20%, which misses our bar of 15%, LAK's 20% and HSE06's 18%. r²SCAN's were 20 to 26% too small at three Ga, 43% at the one Zn, and up to 17% too large at three O. With semicore potentials, which we tried afterwards, its median miss was 18%. We found none at In or H, or in a film. Sites with no such form, which can be most of them, give no value. Two sites that lead to one form count once, and a quantity is over those that have it in all its methods. The methods share their atoms, so they can agree on a difference that is only the sample's scatter."], "members": [{"member": "In:Ga:Zn = 1:2:0, cooled at 10 K/ps", "note": "Over 10 values, with a standard error of about 20. In 10, the form is of a sort that usually isn't the lowest at this charge. In 3, the form leaves a lasting rearrangement of the film."}, {"member": "In:Ga:Zn = 1:2:1, cooled at 10 K/ps", "note": "Over 4 values, with a standard error of about 39. In 4, the form is of a sort that usually isn't the lowest at this charge. In 1, the form leaves a lasting rearrangement of the film.", "r²SCAN": 385.0, "LAK": 381.0, "HSE06": 404.0}]}, {"quantity": "the mean over a film of the size of ¹⁷O's C_Q at a hydroxyl's O at charge +1, in MHz", "methods_and_checks": ["Plane-wave PAW DFT in VASP 6.6.1, with the potentials In_d, Ga_d_GW, Zn, O and H, at 450 eV, in a periodic amorphous cell of about 72 metal atoms, made self-consistent at the one k-point (¼, ¼, ¼). Each run begins with a rough one in PBEsol, which in a charged cell gives a BRMIX warning, as it starts from neutral atoms. Every run is a single point at a structure that r²SCAN relaxed in our DFT code, in a cell that a learned potential had quenched. A defect's structure is a minimum from a search about one site. It needn't be the lowest there, nor its charge the stable one. The cell has one defect for about 100 O, and a uniform background cancels any charge. Its O are matched to the perfect film's by the least movement, which also names any vacant site, and a distance from the defect is from the nearest of that site and its H. r²SCAN and LAK are meta-GGAs, and HSE06 is a screened hybrid. A quadrupole coupling, as NMR sees it, is C_Q = eQV_zz/h, where V_zz is the largest principal value in size of the electric field gradient at the nucleus, with the atoms at rest and no spin. η is that tensor's asymmetry, from 0 to 1, and near 1 the sign of C_Q means little. Q is 2.85783 for ²H, −25.58 for ¹⁷O, 772 for ¹¹⁵In, 107 for ⁷¹Ga and 122 for ⁶⁷Zn, in mb (Pyykkö, Mol. Phys. 116, 1328, 2018), the last good to 8%. The cores are frozen, so their polarisation is left out. The atoms described are any H, any hydroxyl's O, the nearest metal to any H on metal and, where electrons are trapped, the nearby metal or pair of metals whose spheres gain most s electrons in r²SCAN. Beside an H, those must also match the metals that hold the electrons in our DFT code. If that leaves no O or no metal, the most changed one is added, which is that within 4 Å whose 1s level the defect moves most, up or down. In, Ga and Zn count as bonded to O within 2.65, 2.35 and 2.5 Å, and to H within 2.45, 2.2 and 2.25, and H to O within 1.3. Against PySCF's r²SCAN with all electrons in 11 small molecules, the gradients at In, Ga and Zn were on average 10 to 12% too small with the usual potentials, and 2 to 4% with semicore ones, which free the next s and p shells. With either they were about 4% too small at O, and 3% too large at H. In four cells of amorphous InGaZnO₄, semicore potentials raised In's by 10%, Ga's by 9% and Zn's by 4%. No value here is corrected for that. In five defects' cells with the usual potentials, a cutoff of 600 eV or four k-points moved an element's in r²SCAN by under 1% on average. No larger cell was tried, and no second code has repeated a film. Against seven measured couplings of Zn, Ga and O in crystalline oxides and hydroxides, r²SCAN's median miss was 20%, which misses our bar of 15%, LAK's 20% and HSE06's 18%. r²SCAN's were 20 to 26% too small at three Ga, 43% at the one Zn, and up to 17% too large at three O. With semicore potentials, which we tried afterwards, its median miss was 18%. We found none at In or H, or in a film. Sites with no such form, which can be most of them, give no value. Two sites that lead to one form count once, and a quantity is over those that have it in all its methods. The methods share their atoms, so they can agree on a difference that is only the sample's scatter."], "members": [{"member": "In:Ga:Zn = 1:2:0, cooled at 10 K/ps", "note": "Over 32 values, with a standard error of about 0.22. In 10, the form leaves a lasting rearrangement of the film. In 4, the form lies over another that a wider search found at its site. In 1, the form relaxes to another structure in HSE06.", "r²SCAN": 5.7, "LAK": 5.75, "HSE06": 5.78}, {"member": "In:Ga:Zn = 1:2:1, cooled at 10 K/ps", "note": "Over 32 values, with a standard error of about 0.16. In 2, the form lies over another that a wider search found at its site. In 7, the form leaves a lasting rearrangement of the film.", "r²SCAN": 6.08, "LAK": 6.15, "HSE06": 6.16}], "agreement": {"margin": 0.31, "all methods": {"on_each_member's_sign": {"agree": 2, "disagree": 0}, "on_each_pair's_order": {"agree": 1, "disagree": 0}}, "LAK against r²SCAN": {"on_each_member's_sign": {"agree": 2, "disagree": 0}, "on_each_pair's_order": {"agree": 1, "disagree": 0}, "mean_difference": 0.06, "mean_absolute_difference_as_percent_of_the_mean_size": 1.0, "mean_absolute_difference_in_changes_between_members_as_percent_of_their_mean_size": 5.3}, "HSE06 against r²SCAN": {"on_each_member's_sign": {"agree": 2, "disagree": 0}, "on_each_pair's_order": {"agree": 1, "disagree": 0}, "mean_difference": 0.08, "mean_absolute_difference_as_percent_of_the_mean_size": 1.4, "mean_absolute_difference_in_changes_between_members_as_percent_of_their_mean_size": 0.0}}}, {"quantity": "the mean over a film of the size of ¹⁷O's C_Q at a hydroxyl's O at charge −1 (with two electrons trapped on metals), in MHz", "methods_and_checks": ["Plane-wave PAW DFT in VASP 6.6.1, with the potentials In_d, Ga_d_GW, Zn, O and H, at 450 eV, in a periodic amorphous cell of about 72 metal atoms, made self-consistent at the one k-point (¼, ¼, ¼). Each run begins with a rough one in PBEsol, which in a charged cell gives a BRMIX warning, as it starts from neutral atoms. Every run is a single point at a structure that r²SCAN relaxed in our DFT code, in a cell that a learned potential had quenched. A defect's structure is a minimum from a search about one site. It needn't be the lowest there, nor its charge the stable one. The cell has one defect for about 100 O, and a uniform background cancels any charge. Its O are matched to the perfect film's by the least movement, which also names any vacant site, and a distance from the defect is from the nearest of that site and its H. r²SCAN and LAK are meta-GGAs, and HSE06 is a screened hybrid. A quadrupole coupling, as NMR sees it, is C_Q = eQV_zz/h, where V_zz is the largest principal value in size of the electric field gradient at the nucleus, with the atoms at rest and no spin. η is that tensor's asymmetry, from 0 to 1, and near 1 the sign of C_Q means little. Q is 2.85783 for ²H, −25.58 for ¹⁷O, 772 for ¹¹⁵In, 107 for ⁷¹Ga and 122 for ⁶⁷Zn, in mb (Pyykkö, Mol. Phys. 116, 1328, 2018), the last good to 8%. The cores are frozen, so their polarisation is left out. The atoms described are any H, any hydroxyl's O, the nearest metal to any H on metal and, where electrons are trapped, the nearby metal or pair of metals whose spheres gain most s electrons in r²SCAN. Beside an H, those must also match the metals that hold the electrons in our DFT code. If that leaves no O or no metal, the most changed one is added, which is that within 4 Å whose 1s level the defect moves most, up or down. In, Ga and Zn count as bonded to O within 2.65, 2.35 and 2.5 Å, and to H within 2.45, 2.2 and 2.25, and H to O within 1.3. Against PySCF's r²SCAN with all electrons in 11 small molecules, the gradients at In, Ga and Zn were on average 10 to 12% too small with the usual potentials, and 2 to 4% with semicore ones, which free the next s and p shells. With either they were about 4% too small at O, and 3% too large at H. In four cells of amorphous InGaZnO₄, semicore potentials raised In's by 10%, Ga's by 9% and Zn's by 4%. No value here is corrected for that. In five defects' cells with the usual potentials, a cutoff of 600 eV or four k-points moved an element's in r²SCAN by under 1% on average. No larger cell was tried, and no second code has repeated a film. Against seven measured couplings of Zn, Ga and O in crystalline oxides and hydroxides, r²SCAN's median miss was 20%, which misses our bar of 15%, LAK's 20% and HSE06's 18%. r²SCAN's were 20 to 26% too small at three Ga, 43% at the one Zn, and up to 17% too large at three O. With semicore potentials, which we tried afterwards, its median miss was 18%. We found none at In or H, or in a film. Sites with no such form, which can be most of them, give no value. Two sites that lead to one form count once, and a quantity is over those that have it in all its methods. The methods share their atoms, so they can agree on a difference that is only the sample's scatter."], "members": [{"member": "In:Ga:Zn = 1:2:0, cooled at 10 K/ps", "note": "Over 33 values, with a standard error of about 0.20. In 21, the form leaves a lasting rearrangement of the film. In 33, the form is of a sort that in HSE06 is almost never as stable as charge +1, except in Ga-rich films with no In. In 6, the form lies over another that a wider search found at its site. In 4, the form is shallow in r²SCAN, and may ionise in a larger cell. In 1, the form relaxes to another structure in HSE06.", "r²SCAN": 5.74, "LAK": 5.83, "HSE06": 5.82}, {"member": "In:Ga:Zn = 1:2:1, cooled at 10 K/ps", "note": "Over 33 values, with a standard error of about 0.19. In 33, the form is of a sort that in HSE06 is almost never as stable as charge +1, except in Ga-rich films with no In. In 22, the form leaves a lasting rearrangement of the film. In 4, the form lies over another that a wider search found at its site. In 12, the form is shallow in r²SCAN, and may ionise in a larger cell.", "r²SCAN": 5.86, "LAK": 5.99, "HSE06": 5.93}], "agreement": {"margin": 0.28, "all methods": {"on_each_member's_sign": {"agree": 2, "disagree": 0}, "on_each_pair's_order": {"agree": 0, "disagree": 0, "too_close_to_tell": 1}}, "LAK against r²SCAN": {"on_each_member's_sign": {"agree": 2, "disagree": 0}, "on_each_pair's_order": {"agree": 0, "disagree": 0, "too_close_to_tell": 1}, "mean_difference": 0.11, "mean_absolute_difference_as_percent_of_the_mean_size": 1.9, "mean_absolute_difference_in_changes_between_members_as_percent_of_their_mean_size": null}, "HSE06 against r²SCAN": {"on_each_member's_sign": {"agree": 2, "disagree": 0}, "on_each_pair's_order": {"agree": 0, "disagree": 0, "too_close_to_tell": 1}, "mean_difference": 0.075, "mean_absolute_difference_as_percent_of_the_mean_size": 1.3, "mean_absolute_difference_in_changes_between_members_as_percent_of_their_mean_size": null}}}, {"quantity": "the mean over a film of the size of ¹⁷O's C_Q at the most changed O within 4 Å at charge −1, in MHz", "methods_and_checks": ["Plane-wave PAW DFT in VASP 6.6.1, with the potentials In_d, Ga_d_GW, Zn, O and H, at 450 eV, in a periodic amorphous cell of about 72 metal atoms, made self-consistent at the one k-point (¼, ¼, ¼). Each run begins with a rough one in PBEsol, which in a charged cell gives a BRMIX warning, as it starts from neutral atoms. Every run is a single point at a structure that r²SCAN relaxed in our DFT code, in a cell that a learned potential had quenched. A defect's structure is a minimum from a search about one site. It needn't be the lowest there, nor its charge the stable one. The cell has one defect for about 100 O, and a uniform background cancels any charge. Its O are matched to the perfect film's by the least movement, which also names any vacant site, and a distance from the defect is from the nearest of that site and its H. r²SCAN and LAK are meta-GGAs, and HSE06 is a screened hybrid. A quadrupole coupling, as NMR sees it, is C_Q = eQV_zz/h, where V_zz is the largest principal value in size of the electric field gradient at the nucleus, with the atoms at rest and no spin. η is that tensor's asymmetry, from 0 to 1, and near 1 the sign of C_Q means little. Q is 2.85783 for ²H, −25.58 for ¹⁷O, 772 for ¹¹⁵In, 107 for ⁷¹Ga and 122 for ⁶⁷Zn, in mb (Pyykkö, Mol. Phys. 116, 1328, 2018), the last good to 8%. The cores are frozen, so their polarisation is left out. The atoms described are any H, any hydroxyl's O, the nearest metal to any H on metal and, where electrons are trapped, the nearby metal or pair of metals whose spheres gain most s electrons in r²SCAN. Beside an H, those must also match the metals that hold the electrons in our DFT code. If that leaves no O or no metal, the most changed one is added, which is that within 4 Å whose 1s level the defect moves most, up or down. In, Ga and Zn count as bonded to O within 2.65, 2.35 and 2.5 Å, and to H within 2.45, 2.2 and 2.25, and H to O within 1.3. Against PySCF's r²SCAN with all electrons in 11 small molecules, the gradients at In, Ga and Zn were on average 10 to 12% too small with the usual potentials, and 2 to 4% with semicore ones, which free the next s and p shells. With either they were about 4% too small at O, and 3% too large at H. In four cells of amorphous InGaZnO₄, semicore potentials raised In's by 10%, Ga's by 9% and Zn's by 4%. No value here is corrected for that. In five defects' cells with the usual potentials, a cutoff of 600 eV or four k-points moved an element's in r²SCAN by under 1% on average. No larger cell was tried, and no second code has repeated a film. Against seven measured couplings of Zn, Ga and O in crystalline oxides and hydroxides, r²SCAN's median miss was 20%, which misses our bar of 15%, LAK's 20% and HSE06's 18%. r²SCAN's were 20 to 26% too small at three Ga, 43% at the one Zn, and up to 17% too large at three O. With semicore potentials, which we tried afterwards, its median miss was 18%. We found none at In or H, or in a film. Sites with no such form, which can be most of them, give no value. Two sites that lead to one form count once, and a quantity is over those that have it in all its methods. The methods share their atoms, so they can agree on a difference that is only the sample's scatter."], "members": [{"member": "In:Ga:Zn = 1:2:0, cooled at 10 K/ps", "note": "Over 32 values, with a standard error of about 0.25. In 32, the form is of a sort that usually isn't the lowest at this charge. In 9, the form leaves a lasting rearrangement of the film. In 1, the form lies over another that a wider search found at its site.", "r²SCAN": 4.34, "LAK": 4.1, "HSE06": 4.49}, {"member": "In:Ga:Zn = 1:2:1, cooled at 10 K/ps", "note": "Over 31 values, with a standard error of about 0.20. In 17, the form leaves a lasting rearrangement of the film. In 31, the form is of a sort that usually isn't the lowest at this charge."}]}, {"quantity": "the mean over a film of the size of ⁷¹Ga's C_Q at a metal with a share of the trapped electrons at charge −1 (with two electrons trapped on metals), in MHz", "methods_and_checks": ["Plane-wave PAW DFT in VASP 6.6.1, with the potentials In_d, Ga_d_GW, Zn, O and H, at 450 eV, in a periodic amorphous cell of about 72 metal atoms, made self-consistent at the one k-point (¼, ¼, ¼). Each run begins with a rough one in PBEsol, which in a charged cell gives a BRMIX warning, as it starts from neutral atoms. Every run is a single point at a structure that r²SCAN relaxed in our DFT code, in a cell that a learned potential had quenched. A defect's structure is a minimum from a search about one site. It needn't be the lowest there, nor its charge the stable one. The cell has one defect for about 100 O, and a uniform background cancels any charge. Its O are matched to the perfect film's by the least movement, which also names any vacant site, and a distance from the defect is from the nearest of that site and its H. r²SCAN and LAK are meta-GGAs, and HSE06 is a screened hybrid. A quadrupole coupling, as NMR sees it, is C_Q = eQV_zz/h, where V_zz is the largest principal value in size of the electric field gradient at the nucleus, with the atoms at rest and no spin. η is that tensor's asymmetry, from 0 to 1, and near 1 the sign of C_Q means little. Q is 2.85783 for ²H, −25.58 for ¹⁷O, 772 for ¹¹⁵In, 107 for ⁷¹Ga and 122 for ⁶⁷Zn, in mb (Pyykkö, Mol. Phys. 116, 1328, 2018), the last good to 8%. The cores are frozen, so their polarisation is left out. The atoms described are any H, any hydroxyl's O, the nearest metal to any H on metal and, where electrons are trapped, the nearby metal or pair of metals whose spheres gain most s electrons in r²SCAN. Beside an H, those must also match the metals that hold the electrons in our DFT code. If that leaves no O or no metal, the most changed one is added, which is that within 4 Å whose 1s level the defect moves most, up or down. In, Ga and Zn count as bonded to O within 2.65, 2.35 and 2.5 Å, and to H within 2.45, 2.2 and 2.25, and H to O within 1.3. Against PySCF's r²SCAN with all electrons in 11 small molecules, the gradients at In, Ga and Zn were on average 10 to 12% too small with the usual potentials, and 2 to 4% with semicore ones, which free the next s and p shells. With either they were about 4% too small at O, and 3% too large at H. In four cells of amorphous InGaZnO₄, semicore potentials raised In's by 10%, Ga's by 9% and Zn's by 4%. No value here is corrected for that. In five defects' cells with the usual potentials, a cutoff of 600 eV or four k-points moved an element's in r²SCAN by under 1% on average. No larger cell was tried, and no second code has repeated a film. Against seven measured couplings of Zn, Ga and O in crystalline oxides and hydroxides, r²SCAN's median miss was 20%, which misses our bar of 15%, LAK's 20% and HSE06's 18%. r²SCAN's were 20 to 26% too small at three Ga, 43% at the one Zn, and up to 17% too large at three O. With semicore potentials, which we tried afterwards, its median miss was 18%. We found none at In or H, or in a film. Sites with no such form, which can be most of them, give no value. Two sites that lead to one form count once, and a quantity is over those that have it in all its methods. The methods share their atoms, so they can agree on a difference that is only the sample's scatter."], "members": [{"member": "In:Ga:Zn = 1:2:0, cooled at 10 K/ps", "note": "Over 19 values, with a standard error of about 1.9. In 14, the form leaves a lasting rearrangement of the film. In 19, the form is of a sort that in HSE06 is almost never as stable as charge +1, except in Ga-rich films with no In. In 4, the form lies over another that a wider search found at its site. In 1, the form relaxes to another structure in HSE06.", "r²SCAN": 22.7, "LAK": 23.9, "HSE06": 23.6}, {"member": "In:Ga:Zn = 1:2:1, cooled at 10 K/ps", "note": "Over 17 values, with a standard error of about 1.6. In 17, the form is of a sort that in HSE06 is almost never as stable as charge +1, except in Ga-rich films with no In. In 13, the form leaves a lasting rearrangement of the film. In 2, the form lies over another that a wider search found at its site. In 2, the form is shallow in r²SCAN, and may ionise in a larger cell.", "r²SCAN": 20.6, "LAK": 21.8, "HSE06": 21.6}], "agreement": {"margin": 2.7, "all methods": {"on_each_member's_sign": {"agree": 2, "disagree": 0}, "on_each_pair's_order": {"agree": 0, "disagree": 0, "too_close_to_tell": 1}}, "LAK against r²SCAN": {"on_each_member's_sign": {"agree": 2, "disagree": 0}, "on_each_pair's_order": {"agree": 0, "disagree": 0, "too_close_to_tell": 1}, "mean_difference": 1.2, "mean_absolute_difference_as_percent_of_the_mean_size": 5.5, "mean_absolute_difference_in_changes_between_members_as_percent_of_their_mean_size": null}, "HSE06 against r²SCAN": {"on_each_member's_sign": {"agree": 2, "disagree": 0}, "on_each_pair's_order": {"agree": 0, "disagree": 0, "too_close_to_tell": 1}, "mean_difference": 0.95, "mean_absolute_difference_as_percent_of_the_mean_size": 4.4, "mean_absolute_difference_in_changes_between_members_as_percent_of_their_mean_size": null}}}, {"quantity": "the mean over a film of the size of ⁷¹Ga's C_Q at the most changed metal within 4 Å at charge +1, in MHz", "methods_and_checks": ["Plane-wave PAW DFT in VASP 6.6.1, with the potentials In_d, Ga_d_GW, Zn, O and H, at 450 eV, in a periodic amorphous cell of about 72 metal atoms, made self-consistent at the one k-point (¼, ¼, ¼). Each run begins with a rough one in PBEsol, which in a charged cell gives a BRMIX warning, as it starts from neutral atoms. Every run is a single point at a structure that r²SCAN relaxed in our DFT code, in a cell that a learned potential had quenched. A defect's structure is a minimum from a search about one site. It needn't be the lowest there, nor its charge the stable one. The cell has one defect for about 100 O, and a uniform background cancels any charge. Its O are matched to the perfect film's by the least movement, which also names any vacant site, and a distance from the defect is from the nearest of that site and its H. r²SCAN and LAK are meta-GGAs, and HSE06 is a screened hybrid. A quadrupole coupling, as NMR sees it, is C_Q = eQV_zz/h, where V_zz is the largest principal value in size of the electric field gradient at the nucleus, with the atoms at rest and no spin. η is that tensor's asymmetry, from 0 to 1, and near 1 the sign of C_Q means little. Q is 2.85783 for ²H, −25.58 for ¹⁷O, 772 for ¹¹⁵In, 107 for ⁷¹Ga and 122 for ⁶⁷Zn, in mb (Pyykkö, Mol. Phys. 116, 1328, 2018), the last good to 8%. The cores are frozen, so their polarisation is left out. The atoms described are any H, any hydroxyl's O, the nearest metal to any H on metal and, where electrons are trapped, the nearby metal or pair of metals whose spheres gain most s electrons in r²SCAN. Beside an H, those must also match the metals that hold the electrons in our DFT code. If that leaves no O or no metal, the most changed one is added, which is that within 4 Å whose 1s level the defect moves most, up or down. In, Ga and Zn count as bonded to O within 2.65, 2.35 and 2.5 Å, and to H within 2.45, 2.2 and 2.25, and H to O within 1.3. Against PySCF's r²SCAN with all electrons in 11 small molecules, the gradients at In, Ga and Zn were on average 10 to 12% too small with the usual potentials, and 2 to 4% with semicore ones, which free the next s and p shells. With either they were about 4% too small at O, and 3% too large at H. In four cells of amorphous InGaZnO₄, semicore potentials raised In's by 10%, Ga's by 9% and Zn's by 4%. No value here is corrected for that. In five defects' cells with the usual potentials, a cutoff of 600 eV or four k-points moved an element's in r²SCAN by under 1% on average. No larger cell was tried, and no second code has repeated a film. Against seven measured couplings of Zn, Ga and O in crystalline oxides and hydroxides, r²SCAN's median miss was 20%, which misses our bar of 15%, LAK's 20% and HSE06's 18%. r²SCAN's were 20 to 26% too small at three Ga, 43% at the one Zn, and up to 17% too large at three O. With semicore potentials, which we tried afterwards, its median miss was 18%. We found none at In or H, or in a film. Sites with no such form, which can be most of them, give no value. Two sites that lead to one form count once, and a quantity is over those that have it in all its methods. The methods share their atoms, so they can agree on a difference that is only the sample's scatter."], "members": [{"member": "In:Ga:Zn = 1:2:0, cooled at 10 K/ps", "note": "Over 21 values, with a standard error of about 1.6. In 5, the form leaves a lasting rearrangement of the film. In 2, the form lies over another that a wider search found at its site.", "r²SCAN": 19.6, "LAK": 19.8, "HSE06": 20.3}, {"member": "In:Ga:Zn = 1:2:1, cooled at 10 K/ps", "note": "Over 9 values, with a standard error of about 1.2. In 1, the form leaves a lasting rearrangement of the film.", "r²SCAN": 18.2, "LAK": 18.3, "HSE06": 18.8}], "agreement": {"margin": 2.3, "all methods": {"on_each_member's_sign": {"agree": 2, "disagree": 0}, "on_each_pair's_order": {"agree": 0, "disagree": 0, "too_close_to_tell": 1}}, "LAK against r²SCAN": {"on_each_member's_sign": {"agree": 2, "disagree": 0}, "on_each_pair's_order": {"agree": 0, "disagree": 0, "too_close_to_tell": 1}, "mean_difference": 0.15, "mean_absolute_difference_as_percent_of_the_mean_size": 0.8, "mean_absolute_difference_in_changes_between_members_as_percent_of_their_mean_size": null}, "HSE06 against r²SCAN": {"on_each_member's_sign": {"agree": 2, "disagree": 0}, "on_each_pair's_order": {"agree": 0, "disagree": 0, "too_close_to_tell": 1}, "mean_difference": 0.65, "mean_absolute_difference_as_percent_of_the_mean_size": 3.4, "mean_absolute_difference_in_changes_between_members_as_percent_of_their_mean_size": null}}}, {"quantity": "the mean over a film of the size of ⁷¹Ga's C_Q at the nearest metal to an H on metal at charge −1, in MHz", "methods_and_checks": ["Plane-wave PAW DFT in VASP 6.6.1, with the potentials In_d, Ga_d_GW, Zn, O and H, at 450 eV, in a periodic amorphous cell of about 72 metal atoms, made self-consistent at the one k-point (¼, ¼, ¼). Each run begins with a rough one in PBEsol, which in a charged cell gives a BRMIX warning, as it starts from neutral atoms. Every run is a single point at a structure that r²SCAN relaxed in our DFT code, in a cell that a learned potential had quenched. A defect's structure is a minimum from a search about one site. It needn't be the lowest there, nor its charge the stable one. The cell has one defect for about 100 O, and a uniform background cancels any charge. Its O are matched to the perfect film's by the least movement, which also names any vacant site, and a distance from the defect is from the nearest of that site and its H. r²SCAN and LAK are meta-GGAs, and HSE06 is a screened hybrid. A quadrupole coupling, as NMR sees it, is C_Q = eQV_zz/h, where V_zz is the largest principal value in size of the electric field gradient at the nucleus, with the atoms at rest and no spin. η is that tensor's asymmetry, from 0 to 1, and near 1 the sign of C_Q means little. Q is 2.85783 for ²H, −25.58 for ¹⁷O, 772 for ¹¹⁵In, 107 for ⁷¹Ga and 122 for ⁶⁷Zn, in mb (Pyykkö, Mol. Phys. 116, 1328, 2018), the last good to 8%. The cores are frozen, so their polarisation is left out. The atoms described are any H, any hydroxyl's O, the nearest metal to any H on metal and, where electrons are trapped, the nearby metal or pair of metals whose spheres gain most s electrons in r²SCAN. Beside an H, those must also match the metals that hold the electrons in our DFT code. If that leaves no O or no metal, the most changed one is added, which is that within 4 Å whose 1s level the defect moves most, up or down. In, Ga and Zn count as bonded to O within 2.65, 2.35 and 2.5 Å, and to H within 2.45, 2.2 and 2.25, and H to O within 1.3. Against PySCF's r²SCAN with all electrons in 11 small molecules, the gradients at In, Ga and Zn were on average 10 to 12% too small with the usual potentials, and 2 to 4% with semicore ones, which free the next s and p shells. With either they were about 4% too small at O, and 3% too large at H. In four cells of amorphous InGaZnO₄, semicore potentials raised In's by 10%, Ga's by 9% and Zn's by 4%. No value here is corrected for that. In five defects' cells with the usual potentials, a cutoff of 600 eV or four k-points moved an element's in r²SCAN by under 1% on average. No larger cell was tried, and no second code has repeated a film. Against seven measured couplings of Zn, Ga and O in crystalline oxides and hydroxides, r²SCAN's median miss was 20%, which misses our bar of 15%, LAK's 20% and HSE06's 18%. r²SCAN's were 20 to 26% too small at three Ga, 43% at the one Zn, and up to 17% too large at three O. With semicore potentials, which we tried afterwards, its median miss was 18%. We found none at In or H, or in a film. Sites with no such form, which can be most of them, give no value. Two sites that lead to one form count once, and a quantity is over those that have it in all its methods. The methods share their atoms, so they can agree on a difference that is only the sample's scatter."], "members": [{"member": "In:Ga:Zn = 1:2:0, cooled at 10 K/ps", "note": "Over 22 values, with a standard error of about 1.7. In 22, the form is of a sort that usually isn't the lowest at this charge. In 6, the form leaves a lasting rearrangement of the film. In 1, the form lies over another that a wider search found at its site.", "r²SCAN": 20.5, "LAK": 20.5, "HSE06": 21.1}, {"member": "In:Ga:Zn = 1:2:1, cooled at 10 K/ps", "note": "Over 15 values, with a standard error of about 2.3. In 9, the form leaves a lasting rearrangement of the film. In 15, the form is of a sort that usually isn't the lowest at this charge.", "r²SCAN": 21.9, "LAK": 22.0, "HSE06": 22.5}], "agreement": {"margin": 3.2, "all methods": {"on_each_member's_sign": {"agree": 2, "disagree": 0}, "on_each_pair's_order": {"agree": 0, "disagree": 0, "too_close_to_tell": 1}}, "LAK against r²SCAN": {"on_each_member's_sign": {"agree": 2, "disagree": 0}, "on_each_pair's_order": {"agree": 0, "disagree": 0, "too_close_to_tell": 1}, "mean_difference": 0.05, "mean_absolute_difference_as_percent_of_the_mean_size": 0.2, "mean_absolute_difference_in_changes_between_members_as_percent_of_their_mean_size": null}, "HSE06 against r²SCAN": {"on_each_member's_sign": {"agree": 2, "disagree": 0}, "on_each_pair's_order": {"agree": 0, "disagree": 0, "too_close_to_tell": 1}, "mean_difference": 0.6, "mean_absolute_difference_as_percent_of_the_mean_size": 2.8, "mean_absolute_difference_in_changes_between_members_as_percent_of_their_mean_size": null}}}]}